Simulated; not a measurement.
{"conductor": "Rh (fcc)", "grain_boundary": "asymmetric 35.4° boundary (1 -4 1)/(-11 -4 5) (Σ27)", "guest": "O", "series": ["One O atom in each repeat of the asymmetric 35.4° boundary (1 -4 1)/(-11 -4 5) (Σ27) of Rh (fcc)"], "method_of_the_energies": "Plane-wave PAW DFT in our DFT code, at 0 K, without vibrations or spin–orbit coupling. The periodic cell has 224 atoms, and two boundaries about 17 Å apart, which an inversion makes alike. r²SCAN relaxed its atoms (to 0.015 eV/Å, on a coarser mesh, and without the program's test for saddles) and its third vector. The energies are single points on a mesh of 22 k-points in the whole zone, in a single layer along the normal, with a Gaussian smearing of 0.15 eV extrapolated to none, and with the search for lower electronic states on. Those in PBEsol and RPBE are on r²SCAN's structures, scaled evenly to each method's own bulk volume. The plane waves fade out smoothly around 540 eV in r²SCAN, 510 eV in PBEsol and 510 eV in RPBE. The segregation energy is the cost of moving the guest to the boundary from the perfect crystal, so a negative one favours the boundary. In the perfect crystal the guest has the lowest of 3 forms that r²SCAN relaxed, in holes that a learned potential proposed or in an atom's place. That cell is fixed, and has 144 sites and 72 k-points. Any of the host's atoms that are gained or lost count at the bulk's energy. The clean boundary has the same cutoffs and k-points.", "method_of_the_resistance": "Landauer transmission at zero bias between two semi-infinite perfect crystals, from plane-wave PAW DFT in our DFT code, in r²SCAN, PBEsol and LAK (the meta-GGA of Lebeda, Aschebrock and Kümmel), all on one structure. The junction's potential comes from a slab of 313 atoms, with about 15 Å or more of each crystal, k-points that span 38 Å or more, a Gaussian smearing of 0.1 eV and no search for lower electronic states. Each crystal's potential comes from a bulk run of its own. The plane waves fade out smoothly around 540 eV in r²SCAN, 510 eV in PBEsol and 570 eV in LAK. The conductance per area, G, is averaged over the electrons' energies at 300 K, with the atoms at rest, and is summed over 50 inequivalent k-points in r²SCAN, on a fixed mesh of 12×8. With G₁ and G₂ the perfect crystals' ballistic conductances, the specific resistance is 1/G − (1/G₁ + 1/G₂)/2, a formula that takes the arriving electrons' directions to be randomised. 1 fΩ m² is 10⁻¹⁵ Ω m². The junction is one boundary of the periodic cell, cut midway to the next on each side, and not relaxed again. The program's second, refined self-consistent run was left out.", "structure_found_by": "The clean boundary is the lowest that r²SCAN relaxed after a search on learned potentials. The learned potential PET-MAD relaxed one O atom in each of 166 of the boundary's holes, which gave 146 unlike sites that lie within 4 Å of its plane and beside a disturbed atom. This series takes that potential's three lowest, and others spread evenly over its ranks. This one was number 3 from the lowest, and r²SCAN relaxed it, with no annealing. The guests repeat with the cell.", "tests": "For three lone O and C atoms at such boundaries in Ru and Cu, finer meshes at the boundary changed the segregation energy by at most 0.025 eV (2.5%). A finer sum over k-points, with 15 Å of each crystal in place of 11, changed the added resistance by at most 3% of itself. Thicker grains weren't tested with a guest. Without one, grains about 1.7 times as thick changed the resistance by 7% in MoSi2, by 4% in Cu and by under 2% in seven other conductors. On 15 ordered grain boundaries in 11 conductors, 25 Å of each crystal in the slab changed the resistance by at most 0.5%. As a second code, SIESTA with TBtrans repeated 21 of our smaller general boundaries and faults in PBEsol, on the same structures and by the same formula. Of those, 9 had guests, and all were drawn at random. Our DFT code's whole resistance differed from SIESTA's by a median 0.9%, and by at most 19%.", "lab_check": "We found no usable measurement of what a known amount of an impurity adds to a boundary's resistance. On elemental metals' clean boundaries this method missed its lab check, as in earlier studies, since real polycrystals resisted up to several times as much. These energies haven't been compared with measurements.", "geometry": {"chosen": "At random, from the boundaries with unlike planes on the two sides that fit a small periodic cell, are turned by over 15° and lie over 10° from a symmetric one, leaving out those near Σ3 to Σ11. It stands for a general boundary, but isn't a draw from a real film's.", "lower grain": {"plane": "(1 -4 1)", "along_x": "[1 0 -1]"}, "upper grain": {"plane": "(-11 -4 5)", "along_x": "[1 -4 -1]"}, "disorientation_deg": 35.4, "that_smallest_equivalent_rotation's_axis_from_the_boundary's_normal_deg": 18, "sigma": 27, "largest_strain_of_either_grain_in_the_plane_percent": 0.0, "r²SCAN_lattice_constants_A": [3.801, 3.801, 3.801]}, "guests_per_nm2": 1.09, "segregation_energy_eV": {"r²SCAN": -2.1, "PBEsol": -2.24, "RPBE": -1.97}, "resistance": {"r²SCAN": {"specific_resistance_fOhm_m2": 0.464, "conductance_per_fOhm_m2": 1.125, "perfect_crystal's_ballistic_conductance_per_fOhm_m2": {"lower grain": 2.36, "upper grain": 2.35}, "percent_of_channels_reflected": {"lower grain": 52.4, "upper grain": 52.0}, "percent_that_must_reflect_for_want_of_a_channel_at_the_same_wavevector_of_this_cell": {"lower grain": 5.0, "upper grain": 4.0}, "change_in_the_resistance_on_every_other_k_point_percent": 0.4}, "PBEsol": {"specific_resistance_fOhm_m2": 0.47, "conductance_per_fOhm_m2": 1.114, "perfect_crystal's_ballistic_conductance_per_fOhm_m2": {"lower grain": 2.35, "upper grain": 2.33}, "percent_of_channels_reflected": {"lower grain": 52.5, "upper grain": 52.1}, "percent_that_must_reflect_for_want_of_a_channel_at_the_same_wavevector_of_this_cell": {"lower grain": 5.0, "upper grain": 4.0}, "change_in_the_resistance_on_every_other_k_point_percent": 0.5}, "LAK": {"specific_resistance_fOhm_m2": 0.455, "conductance_per_fOhm_m2": 1.142, "perfect_crystal's_ballistic_conductance_per_fOhm_m2": {"lower grain": 2.39, "upper grain": 2.37}, "percent_of_channels_reflected": {"lower grain": 52.2, "upper grain": 51.8}, "percent_that_must_reflect_for_want_of_a_channel_at_the_same_wavevector_of_this_cell": {"lower grain": 6.0, "upper grain": 5.0}, "change_in_the_resistance_on_every_other_k_point_percent": 0.3}}, "its_range_across_methods_as_percent_of_their_mean": 3.2, "resistivity_that_one_such_boundary_across_a_line_every_10_nm_would_add_uOhm_cm": {"r²SCAN": 4.64, "PBEsol": 4.7, "LAK": 4.55}, "the_clean_boundary": {"r²SCAN_energy_J_m2": 1.65, "specific_resistance_fOhm_m2": {"r²SCAN": 0.445, "PBEsol": 0.456, "LAK": 0.432}}, "added_resistance": {"fOhm_m2": {"r²SCAN": 0.019, "PBEsol": 0.014, "LAK": 0.023}, "as_percent_of_the_clean": {"r²SCAN": 4.3, "PBEsol": 3.1, "LAK": 5.3}, "agreement": "Every method has the resistance rise.", "fOhm_m2_on_every_other_k_point": {"r²SCAN": 0.018, "PBEsol": 0.015, "LAK": 0.022}}, "the_boundary": {"about": "In r²SCAN, against the perfect crystal with as many atoms. An atom is disturbed if its dozen or so nearest neighbours lie, as a root mean square, over 0.27 Å from their places on either side. Those counts, the distances and the holes are of the host's atoms alone. A guest's neighbours reach to 1.25 times its shortest bond to another element, allowing for the atoms' sizes.", "guests": [{"height_over_the_boundary's_plane_A": -0.8, "neighbours_A": [["Rh", 1.98], ["Rh", 2.04], ["Rh", 2.06], ["Rh", 2.07]], "Voronoi_volume_A3": 12.7, "Bader_charge_e": -0.87}], "the_guest_in_the_bulk": {"sort": "an added atom", "neighbours_A": [["Rh", 1.91], ["Rh", 1.91], ["Rh", 1.91], ["Rh", 1.91]], "Voronoi_volume_A3": 10.2, "Bader_charge_e": -0.87}, "farthest_that_a_host_atom_moved_A": 1.26, "with_the_guests": {"repeat's_area_A2": 91.9, "excess_volume_A3_per_A2": 0.4, "disturbed_atoms_per_nm2": 37.0, "thickness_of_their_layer_A": 5.8, "change_in_pairs_within_3.24_A_per_nm2": {"Rh–Rh": -25.0}, "shortest_distances_A": {"Rh–Rh": {"here": 2.44, "in_the_bulk": 2.69}}, "roomiest_hole's_distance_to_its_atoms_A": {"here": 2.18, "in_the_bulk": 1.9}}, "clean": {"repeat's_area_A2": 91.9, "excess_volume_A3_per_A2": 0.34, "disturbed_atoms_per_nm2": 39.2, "thickness_of_their_layer_A": 6.5, "change_in_pairs_within_3.24_A_per_nm2": {"Rh–Rh": -22.8}, "shortest_distances_A": {"Rh–Rh": {"here": 2.44, "in_the_bulk": 2.69}}, "roomiest_hole's_distance_to_its_atoms_A": {"here": 2.11, "in_the_bulk": 1.9}}}, "structure": {"repeat_in_the_plane_A": [[8.0623, 0.0, 0.0], [2.6874, 11.4019, 0.0]], "lower_crystal": {"fills_the_heights_below_A": -0.224, "vectors_A": [[-2.6874, 0.0, 0.0], [0.0, -11.4019, 0.0], [1.3437, -4.4341, 0.4479]], "atoms_A": [["Rh", 1.344, 5.701, 0.0]]}, "atoms_between_A": [["Rh", 4.029, 5.691, -0.017], ["Rh", 1.344, 5.701, 0.0], ["Rh", 6.721, 5.711, 0.017], ["Rh", 8.069, 1.271, 0.445], ["Rh", 5.374, 1.274, 0.466], ["Rh", 2.683, 1.289, 0.495], ["Rh", 6.712, 8.226, 0.85], ["Rh", 4.025, 8.221, 0.861], ["Rh", 9.401, 8.227, 0.88], ["Rh", 8.083, 3.793, 1.356], ["Rh", 2.69, 3.812, 1.378], ["Rh", 5.378, 3.809, 1.381], ["Rh", 6.722, 10.764, 1.76], ["Rh", 4.034, 10.774, 1.77], ["Rh", 9.392, 10.785, 1.772], ["Rh", 2.677, 6.327, 2.233], ["Rh", 5.366, 6.332, 2.236], ["Rh", 8.064, 6.321, 2.24], ["Rh", 6.696, 1.918, 2.721], ["Rh", 4.028, 1.899, 2.732], ["Rh", 1.357, 1.914, 2.743], ["Rh", 5.379, 8.852, 3.078], ["Rh", 8.029, 8.843, 3.087], ["Rh", 2.674, 8.861, 3.088], ["Rh", 6.762, 4.396, 3.583], ["Rh", 4.009, 4.433, 3.623], ["Rh", 1.376, 4.43, 3.631], ["Rh", 10.725, 11.382, 3.993], ["Rh", 2.705, -0.004, 4.004], ["Rh", 5.361, 0.001, 4.005], ["Rh", 6.75, 6.975, 4.443], ["Rh", 3.973, 6.98, 4.467], ["Rh", 9.415, 6.974, 4.511], ["Rh", 8.047, 2.505, 4.971], ["Rh", 5.431, 2.579, 5.032], ["Rh", 2.653, 2.627, 5.133], ["Rh", 4.045, 9.493, 5.254], ["Rh", 9.312, 9.467, 5.256], ["Rh", 6.688, 9.517, 5.359], ["Rh", 5.42, 5.151, 5.649], ["Rh", 8.12, 5.088, 5.81], ["Rh", 2.67, 5.218, 5.98], ["Rh", 1.34, 0.594, 6.132], ["Rh", 6.745, 0.547, 6.258], ["Rh", 4.057, 0.531, 6.436], ["Rh", 5.304, 7.657, 6.577], ["O", 4.11, 2.5, 6.589], ["Rh", 8.01, 7.584, 6.716], ["Rh", 2.596, 9.749, 7.272], ["Rh", 0.961, 2.892, 7.361], ["Rh", 8.064, 10.021, 7.579], ["Rh", 6.717, 4.165, 7.663], ["Rh", 5.484, 10.027, 7.729], ["Rh", 2.366, 7.232, 7.808], ["Rh", 4.497, 5.634, 7.895], ["Rh", 6.825, 1.708, 8.478], ["Rh", 4.5, 3.1, 8.528], ["Rh", 0.972, 0.291, 8.541], ["Rh", 2.308, 4.643, 8.703], ["Rh", 8.15, 6.13, 8.842], ["Rh", 5.924, 7.621, 9.052], ["Rh", 4.526, 0.566, 9.298], ["Rh", 3.686, 9.04, 9.362], ["Rh", 9.54, 10.619, 9.497], ["Rh", 2.348, 2.131, 9.666], ["Rh", 8.179, 3.61, 9.787], ["Rh", 5.935, 5.082, 9.972], ["Rh", 3.67, 6.571, 10.145], ["Rh", 9.479, 8.01, 10.203], ["Rh", 7.274, 9.509, 10.297], ["Rh", 5.055, 10.992, 10.561], ["Rh", 8.135, 1.12, 10.771], ["Rh", 5.874, 2.53, 10.815], ["Rh", 3.683, 4.023, 10.975], ["Rh", 1.438, 5.503, 11.125], ["Rh", 7.272, 6.987, 11.256], ["Rh", 5.066, 8.462, 11.486], ["Rh", 2.793, 9.942, 11.649], ["Rh", 5.896, 0.032, 11.771], ["Rh", 3.686, 1.487, 11.88], ["Rh", 1.444, 2.985, 12.056], ["Rh", 7.255, 4.444, 12.186], ["Rh", 5.029, 5.928, 12.344], ["Rh", 2.772, 7.409, 12.497], ["Rh", 8.592, 8.884, 12.604], ["Rh", 6.376, 10.366, 12.782], ["Rh", 1.444, 0.45, 12.944], ["Rh", 7.249, 1.936, 13.108], ["Rh", 5.013, 3.398, 13.224], ["Rh", 2.787, 4.88, 13.378], ["Rh", 8.605, 6.344, 13.517], ["Rh", 6.384, 7.824, 13.689], ["Rh", 4.138, 9.306, 13.843], ["Rh", 9.943, 10.788, 13.979], ["Rh", 5.021, 0.865, 14.144], ["Rh", 2.789, 2.34, 14.28], ["Rh", 8.61, 3.816, 14.427], ["Rh", 6.368, 5.295, 14.58], ["Rh", 4.122, 6.781, 14.72], ["Rh", 9.937, 8.253, 14.871], ["Rh", 7.719, 9.728, 15.036], ["Rh", 5.479, 11.202, 15.169], ["Rh", 0.544, 1.283, 15.325], ["Rh", 6.362, 2.771, 15.486], ["Rh", 4.125, 4.247, 15.619], ["Rh", 1.884, 5.722, 15.77], ["Rh", 7.714, 7.196, 15.926], ["Rh", 5.475, 8.671, 16.074], ["Rh", 3.226, 10.152, 16.213], ["Rh", 6.367, 0.236, 16.384], ["Rh", 4.125, 1.711, 16.522], ["Rh", 1.886, 3.187, 16.663], ["Rh", 7.713, 4.663, 16.823], ["Rh", 5.472, 6.142, 16.968]], "upper_crystal": {"fills_the_heights_above_A": 17.043, "vectors_A": [[8.0623, 0.0, 0.0], [2.6874, 11.4019, 0.0], [-2.2395, 1.478, 0.1493]], "atoms_A": [["Rh", 5.472, 6.142, 16.968]]}}, "run_times": ["relaxations of the guest in the boundary's holes, on the learned potential PET-MAD (224 atoms): 872 s on 32 vCPUs (AMD EPYC).", "r²SCAN relaxation of the boundary with its guest, in our DFT code (224 atoms): 631 s on 32 vCPUs (Intel Xeon).", "r²SCAN single points of the grains' perfect crystals, in our DFT code (1 atoms): 13 s on 16 vCPUs (AMD EPYC 9755).", "r²SCAN relaxation of the clean boundary, in our DFT code (222 atoms): 232 s on 32 vCPUs (Intel Xeon).", "relaxations of the guest in the perfect crystal's holes, on the learned potential PET-MAD (145 atoms): 76 s on 32 vCPUs (AMD EPYC).", "r²SCAN relaxation of the guest in the perfect crystal, in our DFT code, 3 runs (144 to 145 atoms): 12 to 27 s each on one H200.", "r²SCAN single point of the perfect supercell, in our DFT code, 2 runs (144 atoms): 12 to 71 s each on one H200.", "r²SCAN single point of the guest in the perfect crystal, in our DFT code (145 atoms): 108 s on one H200.", "PBEsol relaxation of the bulk, in our DFT code (1 atoms): 6 s on 16 vCPUs (AMD EPYC).", "PBEsol single point of the guest in the perfect crystal, in our DFT code (145 atoms): 65 s on one H200.", "PBEsol single point of the perfect supercell, in our DFT code (144 atoms): 40 s on one H200.", "RPBE relaxation of the bulk, in our DFT code (1 atoms): 6 s on 16 vCPUs (AMD EPYC).", "RPBE single point of the guest in the perfect crystal, in our DFT code (145 atoms): 72 s on one H200.", "RPBE single point of the perfect supercell, in our DFT code (144 atoms): 49 s on one H200.", "r²SCAN single point of the bicrystal with its guests, in our DFT code (224 atoms): 105 s on one H100.", "r²SCAN single points of the grains' perfect crystals, in our DFT code (1 atoms): 19 s on one H100.", "PBEsol single point of the bicrystal with its guests, in our DFT code (224 atoms): 56 s on one H100.", "PBEsol single points of the grains' perfect crystals, in our DFT code (1 atoms): 16 s on one H100.", "RPBE single point of the bicrystal with its guests, in our DFT code (224 atoms): 60 s on one H100.", "RPBE single points of the grains' perfect crystals, in our DFT code (1 atoms): 16 s on one H100.", "r²SCAN single point of the bicrystal, in our DFT code (222 atoms): 110 s on one H100.", "PBEsol single point of the bicrystal, in our DFT code (222 atoms): 60 s on one H100.", "RPBE single point of the bicrystal, in our DFT code (222 atoms): 52 s on one H100.", "r²SCAN transmission in our DFT code, 2 runs (312 to 313 atoms): 294 to 296 s each on one H100.", "PBEsol transmission in our DFT code, 2 runs (312 to 313 atoms): 257 to 265 s each on one H100.", "LAK transmission in our DFT code, 2 runs (312 to 313 atoms): 326 to 349 s each on one H100.", "r²SCAN relaxation of the boundary with its guests taken out again, in our DFT code (222 atoms): 25 s on one H100."]}